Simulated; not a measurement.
{"formula": "BiVO4", "space_group": "I4_1/amd", "property": "point defect", "of": {"defect": "V on Bi's site"}, "method": {"name": "HSE06 supercell at one k-point, with the atoms held where r²SCAN left them after a search in PBEsol, and corrected for its size", "program": "VASP 6.6.1, with our DFT code for the band gap and the permittivities, and pydefect 0.10.1 for the correction", "known_error": "This sort of defect wasn't checked systematically, but donors' levels deeper than 0.1 eV were 0.3 eV from measured ones on average, and anion vacancies' 0.5 eV."}, "notes": ["Charges from +2 to −2 were calculated, in a supercell of 48 atoms whose images lie 9.7 Å apart. There, at one mean-value k-point, away from Γ, VASP relaxed 29 defect structures with PBEsol, and then, with r²SCAN, the best at each charge that the defect held. A relaxation stops, often at its first step in the second functional, once it is predicted to gain under 4 meV more in the first or 8 meV in the second, and that gain is counted. One that runs out of steps may have up to 50 meV left. The size correction (after Kumagai and Oba) uses a static permittivity of 49 to 52 by axis.", "Where V has a partly filled d or f shell, its levels are less sure, since its structures and spins come from semilocal functionals, and a hybrid too can misplace such a shell.", "Only the nearest neighbours are listed, so longer bonds may be left out.", "The remaining notes are on the crystal's structure and ground state.", "With spin–orbit coupling a gap in r²SCAN is usually too narrow, so it needn't be nearer the real one than the gap without."], "caution": "Some of these results are doubtful; see the notes after them.", "values": {"host_band_gap_eV": 3.74, "stable_charges": [2, 1, 0, -1, -2], "transition_levels": [{"charges": "+2/+1", "above_valence_band_eV": 1.0, "below_conduction_band_eV": 2.74}, {"charges": "+1/0", "above_valence_band_eV": 1.65, "below_conduction_band_eV": 2.09}, {"charges": "0/-1", "above_valence_band_eV": 2.94, "below_conduction_band_eV": 0.8}, {"charges": "-1/-2", "above_valence_band_eV": 3.32, "below_conduction_band_eV": 0.42}]}, "structure": {"origin_choice": 2, "cell": {"a": 7.303, "c": 6.441}, "sites": [["Bi", "4a", 0, 0.75, 0.125], ["V", "4b", 0, 0.25, 0.375], ["O", "16h", 0, 0.0689, 0.2059]], "relaxed_in": "r²SCAN", "starting_structure": "a measured one from the Crystallography Open Database"}, "ground_state": {"method": "r²SCAN", "program": "our DFT code", "energy_above_hull_meV_per_atom": 0, "magnetic_order": "none"}, "notes_on_the_results": {"notes": ["VASP then ran HSE06 on five of the defect's structures and on the perfect cell, with the atoms held. Those are the states that were stable in r²SCAN or might become so, with any other spin that lay lowest in PBEsol but that neither of the two could hold, and the hybrid hasn't tested any other charge. The valence-band top is the perfect cell's highest level, moved by r²SCAN's step from its k-point to the true top, and the gap of 3.7 eV is HSE06's by our DFT code. These values leave out spin–orbit coupling, which narrows the ground state's gap by 0.20 eV.", "As the Fermi level rises through the gap, the defect's charge goes from +2 to +1, then 0, then −1, then −2. (+2/+1) lies 1.00 eV above the valence-band top and 2.74 eV below the conduction-band bottom. (+1/0) lies 1.65 eV above the valence-band top and 2.09 eV below the conduction-band bottom. (0/−1) lies 2.94 eV above the valence-band top and 0.80 eV below the conduction-band bottom. (−1/−2) lies 3.32 eV above the valence-band top and 0.42 eV below the conduction-band bottom.", "Counting from the valence-band top, the study from r²SCAN's energies, in the same gap, has (+2/+1) at 1.37 eV; (+1/0) at 1.94 eV; (0/−1) at 2.74 eV.", "At a charge of +2, it has 6 O at 1.76 to 2.13 Å, where Bi had 8 O at 2.39 to 2.51 Å (of which 2 O are now 3.26 Å away), and lies 0.4 Å off the site, and 2 O atoms have moved 0.8 to 0.9 Å towards the defect's site. At a charge of +1, with one unpaired electron and 89% of the atoms' spin on one V, it has 6 O at 1.83 to 2.09 Å, where Bi had 8 O at 2.39 to 2.51 Å (of which 2 O are now 3.18 Å away), and lies 0.4 Å off the site, and 2 O atoms have moved 0.6 to 0.8 Å towards the defect's site. At a charge of 0, with two unpaired electrons and 90% of the atoms' spin on one V, it has 5 O at 1.94 to 2.21 Å, where Bi had 8 O at 2.39 to 2.51 Å (of which 3 O are now 2.84 to 3.15 Å away), and lies 0.6 Å off the site. At a charge of −1, with three unpaired electrons and 83% of the atoms' spin on one V, it has 5 O at 2.04 to 2.21 Å, where Bi had 8 O at 2.39 to 2.51 Å (of which 3 O are now 2.73 to 3.10 Å away), and lies 0.5 Å off the site. At a charge of −2, with four unpaired electrons and 51% of the atoms' spin on one V, it has 5 O at 1.91 to 2.35 Å, where Bi had 8 O at 2.39 to 2.51 Å (of which 3 O are now 2.69 to 3.17 Å away), and lies 0.4 Å off the site.", "At a charge of −2, HSE06 leaves a force of 1.5 eV/Å, net of any in the perfect cell, on an atom, so that state might gain up to some tenths of an eV by relaxing.", "In the study in r²SCAN, the last electron at a charge of −2 is bound hardly more deeply, if at all, than one that traps itself in the perfect crystal, which gains 0.47 eV with its self-interaction avoided. So it may belong or pass to the host, and that charge may not be stable. In such a compound of Bi and V, HSE06's gap may be too wide as well as too narrow, and the levels' depths err with it.", "Another form of this crystal is 1 meV per atom lower, so this one may be unstable to a distortion that this supercell can't hold.", "The remaining notes are on the crystal's structure and ground state.", "Without spin–orbit coupling, a wide gap in r²SCAN of an oxide of Bi is typically within about 10% of the measured edge of absorption."]}, "run_times": {"this_property": ["Our DFT code, r²SCAN single point (12 atoms, 4×4×4 k-mesh): 8 s on 4 vCPUs (AMD EPYC).", "Our DFT code, HSE06 single point with band energies (12 atoms, 4×4×4 k-mesh, bands at 3 k-points): 38 s on 16 vCPUs (AMD EPYC).", "Our DFT code, r²SCAN single point with band energies (12 atoms, 5×5×5 k-mesh, bands at 4 k-points): 7 s on 4 vCPUs (AMD EPYC).", "Our DFT code, r²SCAN DFPT Γ-point phonons, permittivity and Born charges with their ground state (12 atoms, 5×5×5 k-mesh, further k-points of its own for the field's response): 34 s on 16 vCPUs (AMD EPYC).", "pydefect, finite-size charge corrections, 30 runs: 2 to 4 s each on 4 vCPUs, summing to 73 s.", "Its runs, timed or not, include those on the perfect crystal, and the semilocal search for the defect's structures."]}}